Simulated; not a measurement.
{"formula": "TeSe5", "space_group": "C2", "property": "Raman spectrum", "method": {"name": "harmonic modes at Γ, from force constants by displacements in r²SCAN+rVV10, and Born charges and Raman tensors by perturbation theory in r²SCAN, with Placzek's formula for a powder's areas at 532 nm and 300 K, off resonance", "program": "The DFT code, with our own scripts for the modes, their symmetries and their areas", "known_error": "In our tests on 40 insulators, half of 110 measured Raman lines were met within 1.4%, and nine in ten within 7%; the line of largest area was the one that is measured strongest in 8 of 10 crystals (whose spectra we took from memory), and no efficiency was set against a measured one."}, "notes": ["Strongest means of largest area. Widths aren't calculated, and a narrow line may stand taller.", "Polar modes are given at their transverse frequencies, with only the Raman area that is scattered near those. Their longitudinal and oblique waves scatter at other frequencies, and are left out of the lines, the total and the shares.", "Stability away from Γ wasn't calculated.", "The values leave out spin–orbit coupling.", "The remaining notes are on the crystal's structure and ground state.", "Without spin–orbit coupling, a narrow gap in r²SCAN+rVV10 of a compound of Sb, Te, Hg or Tl can be too wide as well as too narrow."], "caution": "Some of these results are doubtful; see the notes after them.", "structure": {"cell": {"a": 7.541, "b": 4.278, "c": 10.382, "beta": 90.66}, "sites": [["Te", "2a", 0, 0, 0], ["Se", "2b", 0, 0.9516, 0.5], ["Se", "4c", 0.1146, 0.6126, 0.3391], ["Se", "4c", 0.1149, 0.6164, 0.824]], "relaxed_in": "r²SCAN+rVV10", "starting_structure": "a calculated one, made by putting other elements into a structure from the Materials Project or the Crystallography Open Database and relaxing it with the learned potential PET-OMat"}, "values": {"lines_allowed_by_symmetry": 15, "strongest_line_cm-1": 210, "strongest_line_percent_of_area": 42, "strongest_line_efficiency_1e-9_per_cm_per_sr": 81000, "total_efficiency_1e-9_per_cm_per_sr": 190000, "lines": [{"frequency_cm-1": 54, "symmetry": "A", "area_percent_of_strongest": 5, "kinetic_energy_and_motion": "Se 63%, Te 37%"}, {"frequency_cm-1": 108, "symmetry": "B", "area_percent_of_strongest": 1, "kinetic_energy_and_motion": "Se 89%"}, {"frequency_cm-1": 131, "symmetry": "A", "area_percent_of_strongest": 12, "kinetic_energy_and_motion": "Se 88%"}, {"frequency_cm-1": 138, "symmetry": "B", "area_percent_of_strongest": 7, "kinetic_energy_and_motion": "Se 97%"}, {"frequency_cm-1": 183, "symmetry": "B", "area_percent_of_strongest": 10, "kinetic_energy_and_motion": "Se 67%, Te 33%"}, {"frequency_cm-1": 185, "symmetry": "A", "area_percent_of_strongest": 40, "kinetic_energy_and_motion": "Se 82%, Te 18%"}, {"frequency_cm-1": 207, "symmetry": "B", "area_percent_of_strongest": 15, "kinetic_energy_and_motion": "Se 93%; stretches Se–Se"}, {"frequency_cm-1": 210, "symmetry": "A", "area_percent_of_strongest": 100, "kinetic_energy_and_motion": "Se 100%; stretches Se–Se"}, {"frequency_cm-1": 226, "symmetry": "B", "area_percent_of_strongest": 9, "kinetic_energy_and_motion": "Se 100%; stretches Se–Se"}, {"frequency_cm-1": 231, "symmetry": "A", "area_percent_of_strongest": 29, "kinetic_energy_and_motion": "Se 100%; stretches Se–Se"}], "other_lines_cm-1": [64, 64, 90, 117, 123], "optical_modes_by_where_symmetry_allows_them": {"Raman and infrared": "7A + 8B"}, "mean_electronic_permittivity": 12.86}, "ground_state": {"method": "r²SCAN+rVV10", "program": "dft", "energy_above_hull_meV_per_atom": 1, "magnetic_order": "none"}, "notes_on_the_results": {"notes": ["Of the 15 lines, 10 are described in full. What is described has about 95% of the area, and takes in the 8 strongest.", "With a least direct gap of only 1.03 eV in r²SCAN+rVV10, the Raman strengths are rough, and in our test a gap of 1.2 eV gave ZnO the wrong strongest line. They grow fast as a gap narrows, so any error in the gap shows in them, and a laser of 2.33 eV that is near the real gap, or above it, gives other strengths, by resonance.", "The remaining notes are on the crystal's structure and ground state.", "The crystal's relaxation began in space group P1 with 6 atoms in the primitive cell, and ended within 0.03 Å of the higher symmetry of space group C2."]}, "run_times": {"this_property": ["r²SCAN+rVV10 finite-difference Γ-point phonons with their ground state (6 atoms, 168 k-points): 11 min on 16 vCPUs (Intel Xeon).", "r²SCAN DFPT permittivity and Born charges with their ground state (6 atoms, 168 k-points, 256-point k-mesh for the field's response in a reduced basis): 1.9 min on 16 vCPUs (AMD EPYC).", "r²SCAN DFPT Raman tensors and χ⁽²⁾ with their ground state (6 atoms, 108 k-points, 1,176-point k-mesh for the field's response in a reduced basis): 81 min on 16 vCPUs (Intel Xeon).", "Together these used 25 vCPU-hours."]}}